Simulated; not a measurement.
{"formula": "Cu4Zn3", "space_group": "I4/mmm", "property": "plasma frequency and Fermi velocity", "method": {"name": "r²SCAN", "program": "The DFT code and BoltzTraP2 26.3.1", "known_error": "In our tests on 28 metals, its plasma frequencies missed the measured ones by 13% in the median and were mostly too high, most of all in the magnets Fe and FeSn, at 1.7 and 2.6 times the measured."}, "notes": ["BoltzTraP2 interpolated the bands from 572 irreducible k-points. The sums over the Fermi surface are at 300 K, without spin–orbit coupling. The plasma frequency is Drude's, unscreened. All electrons are taken to have one mean free path λ, which isn't calculated. Correlations that make electrons heavier are left out."], "values": {"plasma_frequency_eV": 8.95, "rms_fermi_velocity_1e5_m_per_s": 12.2, "resistivity_times_mean_free_path_1e-16_ohm_m2": 7.67, "lowest_plasma_frequency_eV": 8.89, "highest_plasma_frequency_eV": 8.98, "resistivity_times_mean_free_path_along_best_axis_1e-16_ohm_m2": 7.46, "resistivity_times_mean_free_path_along_worst_axis_1e-16_ohm_m2": 8.15}, "structure": {"cell": {"a": 2.948, "c": 19.926}, "sites": [["Cu", "4e", 0, 0, 0.1393], ["Cu", "4e", 0, 0, 0.4293], ["Zn", "2a", 0, 0, 0], ["Zn", "4e", 0, 0, 0.2909]], "relaxed_in": "r²SCAN", "starting_structure": "a calculated one from the Alexandria database"}, "ground_state": {"method": "r²SCAN", "program": "dft", "energy_above_hull_meV_per_atom": 38, "magnetic_order": "none"}, "notes_on_the_results": {"notes": ["The plasma frequency is 8.98 eV in the ab plane and 8.89 along c, with a root mean square of 8.95. On their own k-mesh, these sums have 0.25 states per eV and atom at the Fermi level.", "The resistivity times λ is 7.46 × 10⁻¹⁶ Ω m² in the ab plane and 8.15 along c, with a harmonic mean of 7.67.", "The remaining notes are on the crystal's structure and ground state.", "Another structure of this formula, one from Alexandria in space group Immm, lies 29 meV per atom below the crystal."]}, "run_times": {"this_property": ["r²SCAN single point with band energies, 4 runs (7 atoms, 484 k-points): from 14 s (bands at 106 k-points) to 33 s (bands at 320 k-points) on 4 vCPUs (Intel Xeon), summing to 97 s.", "r²SCAN single point with band energies (7 atoms, 484 k-points, bands at 572 k-points): 17 s on 16 vCPUs (Intel Xeon).", "BoltzTraP2, band interpolation and Boltzmann transport, 3 runs (7 atoms, 5 bands): from 11 s (106 irreducible k-points) to 12 s (572 irreducible k-points) on 4 vCPUs (AMD EPYC), summing to 34 s.", "Together these used 13 vCPU-minutes."]}}